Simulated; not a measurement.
{"formula": "Na3Ir(NO2)6", "space_group": "R-3m", "property": "dielectric response", "method": {"name": "r²SCAN perturbation theory, at 0 K", "program": "dft", "known_error": "In our tests against measurements, in r²SCAN, electronic permittivities under 5, in transition metals' compounds, were typically 10% off (4 crystals), and static ones under 20 were 4% off (85, mostly measured at room temperature)."}, "notes": ["The indices and the reflectance, at normal incidence, hold well below the gap and above the vibrations, and the polarisability is by Clausius and Mossotti's relation. A single permittivity is a mean over directions, and the single index and the reflectance follow from the mean electronic permittivity. The principal indices are listed lowest first, and the birefringence is their spread.", "Tensors have x along a and y in the plane of a and b, and a Born tensor is that of the atom at its site's listed position, with a row for each direction of the field. An element's sites are numbered in the structure's order.", "The listed frequencies are harmonic, at Γ and transverse, with each degenerate set given once. Stability away from Γ wasn't calculated.", "The values leave out spin–orbit coupling.", "The remaining notes are on the crystal's structure and ground state.", "In our tests on compounds of Rh, Ir, Pd, Pt or Au with oxygen or a halogen, the gap in r²SCAN was typically 30 to 50% narrower than HSE06's, which may itself be too wide."], "caution": "Some of these results are doubtful; see the notes after them.", "values": {"static_permittivity": 5.1, "electronic_permittivity": 2.84, "ionic_permittivity": 2.26, "refractive_index": 1.68, "principal_refractive_indices": [1.643, 1.643, 1.764], "birefringence": 0.121, "reflectance_below_the_gap": 0.065, "electronic_polarisability_Å3_per_formula_unit": 24.3, "static_permittivity_tensor": [[5.22, 0, 0], [0, 5.22, 0], [0, 0, 4.87]], "electronic_permittivity_tensor": [[2.7, 0, 0], [0, 2.7, 0], [0, 0, 3.11]], "born_charges_e": [{"site": "Na1", "mean": 1.29, "tensor": [[1.46, 0, 0], [0, 1.46, 0], [0, 0, 0.96]]}, {"site": "Na2", "mean": 1.27, "tensor": [[1.17, 0, 0], [0, 1.17, 0], [0, 0, 1.47]]}, {"site": "Ir", "mean": 0.27, "tensor": [[0.52, 0, 0], [0, 0.52, 0], [0, 0, -0.23]]}, {"site": "N", "mean": 1.55, "tensor": [[1.57, -0.72, -0.23], [-0.72, 0.75, 0.13], [-0.16, 0.09, 2.34]]}, {"site": "O1", "mean": -1.1, "tensor": [[-0.77, 0.18, -0.09], [0.18, -0.56, 0.05], [-0.29, 0.17, -1.96]]}, {"site": "O2", "mean": -1.14, "tensor": [[-1.61, 0.69, 0.23], [0.69, -0.81, -0.13], [0.29, -0.17, -0.99]]}], "infrared_active_frequencies_cm-1": [78, 125, 147, 150, 165, 171, 223, 243, 273, 290, 380, 422, 675, 861, 864, 1357, 1360, 1450, 1460], "permittivity_that_each_adds": [0.0, 0.62, 0.36, 0.19, 0.3, 0.0, 0.12, 0.24, 0.12, 0.02, 0.03, 0.01, 0.01, 0.01, 0.02, 0.01, 0.09, 0.02, 0.1], "other_optical_frequencies_cm-1": [23, 67, 69, 130, 158, 168, 183, 184, 218, 261, 281, 299, 329, 335, 516, 566, 658, 855, 881, 1342, 1425, 1435, 1493], "highest_polar_longitudinal_frequency_cm-1": 1536}, "structure": {"cell": {"a": 7.945, "c": 14.698}, "sites": [["Na", "3a", 0, 0, 0], ["Na", "6c", 0, 0, 0.2327], ["Ir", "3b", 0, 0, 0.5], ["N", "18h", 0.1256, 0.8744, 0.5771], ["O", "18h", 0.1243, 0.8757, 0.6608], ["O", "18h", 0.1283, 0.8717, 0.1292]], "relaxed_in": "r²SCAN", "starting_structure": "a calculated one from the Materials Project"}, "ground_state": {"method": "r²SCAN", "program": "dft", "energy_above_hull_meV_per_atom": 72, "magnetic_order": "none"}, "notes_on_the_results": {"notes": ["Of the 2.26 that the ions add to the mean permittivity, 0.62 comes from the vibration at 125 cm⁻¹ (kinetic energy 74% Na and 18% O), 0.36 from that at 147 cm⁻¹ (71% O and 23% Na) and 0.30 from that at 165 cm⁻¹ (70% O and 20% Ir). The polar vibrations' mean frequency, weighted by what each adds and taken over inverse squares, is 163 cm⁻¹.", "The lowest optical vibration's kinetic energy is 84% O and 16% N, and the highest one's 64% N and 36% O.", "The lowest vibration at Γ, at 23 cm⁻¹, is too near zero to tell whether the crystal would distort.", "The structure's symmetry forbids piezoelectricity."]}, "run_times": {"this_property": ["r²SCAN DFPT Γ-point phonons, permittivity and Born charges with their ground state (22 atoms, 50 k-points, further k-points of its own for the field's response): 44 s on 16 vCPUs (AMD EPYC)."]}}